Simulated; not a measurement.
{"formula": "NbNiZn", "space_group": "P-62m", "property": "orbital make-up of the electronic states", "method": {"name": "r²SCAN, with Löwdin's projections of the states", "program": "our DFT code", "known_error": "In our tests on 61 crystals, our DFT code and VASP agreed within 0.05 eV on a centre and 1 point on a share nine times in ten, but another choice of orbitals often changes a share by 10 to 60% of itself, and typically moves a centre by 0.1 eV, or by 0.3 for an early metal's d and 0.7 for a metal's p."}, "notes": ["Our DFT code projects the states on free atoms' orbitals, made orthogonal by Löwdin's method, and our own script averages over energy, so counts and shares are approximate.", "A shell's centre is the mean energy of the middle 80% of its filled states, over all its element's atoms, and its marks are the means around their 10% and 90% points. Its count includes its share of the bonds, so a formally empty shell has one too.", "In our tests against measurement (in arXiv:1505.05245 and arXiv:2007.11150), r²SCAN put the d states of Zn and Cd 1.6 to 3.2 eV too high.", "Energies are from the Fermi level, and states are counted down to −12 eV, or −17 for Nb 4d and Zn 3d. A shell may have gaps between its marks, so its centre is a mean and needn't be a level. Weight in a distant band can pull a mark far out, and the centre too.", "Densities of states are of both spins, and are converged to about 5%, except beside narrow peaks and in dips. Those at the Fermi level are averaged over about 0.1 eV, so beside a steep edge they take in its tail.", "The rest of the states lies in shells that aren't named, such as most elements' outer s, or in no orbital, as between the atoms. Most metals' empty p shells aren't projected on, so their neighbours' counts and shares take in part of that weight."], "structure": {"cell": {"a": 7.209, "c": 2.748}, "sites": [["Nb", "3f", 0.376, 0, 0], ["Ni", "1a", 0, 0, 0], ["Ni", "2d", "1/3", "2/3", 0.5], ["Zn", "3g", 0.712, 0, 0.5]], "relaxed_in": "r²SCAN", "starting_structure": "a calculated one from the Alexandria database"}, "values": {"filled_shells": {"Nb 4d": {"electrons_per_atom": 4.7, "centre_eV": -2.52, "lower_mark_eV": -5.5, "upper_mark_eV": -0.6}, "Ni 3d": {"electrons_per_atom": 8.8, "centre_eV": -2.3, "lower_mark_eV": -3.5, "upper_mark_eV": -1.1}, "Zn 3d": {"electrons_per_atom": 9.9, "centre_eV": -7.5, "lower_mark_eV": -7.8, "upper_mark_eV": -7.1}}, "states_at_the_fermi_level_per_eV_per_atom": 0.47, "mean_states_per_eV_per_atom_in_ranges_from_the_fermi_level": {"−1.5 to 0 eV": 0.78, "−0.3 to 0 eV": 0.44, "0 to 0.3 eV": 0.52, "0 to 1.5 eV": 0.67}, "shares_at_the_fermi_level_percent": {"Nb 4d": 49, "Ni 3d": 39, "Zn 3d": 1, "the rest": 11}, "states_at_the_fermi_level_per_eV_per_atom_of_its_element": {"Nb 4d": 0.69, "Ni 3d": 0.55, "Zn 3d": 0.012}}, "ground_state": {"method": "r²SCAN", "program": "our DFT code", "energy_above_hull_meV_per_atom": 30, "magnetic_order": "none"}, "notes_on_the_results": {"notes": ["Within 1.5 eV of the Fermi level the density of states, per eV and atom and averaged over about 0.1 eV, is highest (1.14) at +1.25 eV. Within 1.5 eV of the Fermi level it is lowest (0.43) at −0.20 eV."]}, "run_times": {"this_property": ["Our DFT code, r²SCAN single point with density of states (9 atoms, 468 k-points, 2,904-point k-mesh for the density of states): 26 s on 16 vCPUs (AMD EPYC)."]}}